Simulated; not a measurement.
{"formula": "Ag2In2SeS3", "space_group": "C2", "property": "point defect", "of": {"defect": "F on Se's site"}, "method": {"name": "HSE06 supercell at one k-point, with the atoms held where r²SCAN+rVV10 left them after a search in PBEsol, and corrected for its size", "program": "VASP 6.6.1, with our DFT code for the band gap and the permittivities, and pydefect 0.10.1 for the correction", "known_error": "Twenty donors' levels were 0.13 eV from measured ones on average, but the eight deeper than 0.1 eV were 0.3 off and the worst 1.2."}, "notes": ["Charges from +1 to −1 were calculated, in a supercell of 48 atoms whose images lie 10.9 Å apart. There, at one mean-value k-point, away from Γ, VASP relaxed eleven defect structures with PBEsol, and then, with r²SCAN+rVV10, the best at each charge that the defect held. A relaxation stops, often at its first step in the second functional, once it is predicted to gain under 4 meV more in the first or 8 meV in the second, and that gain is counted. One that runs out of steps may have up to 50 meV left. The size correction (after Kumagai and Oba) uses a static permittivity of 9.8 to 10.5 by axis.", "Only the nearest neighbours are listed, so longer bonds may be left out.", "A shallow level's depth isn't the hybrid's own, since the model takes its mass and permittivity from the study in r²SCAN.", "The remaining notes are on the crystal's structure and ground state.", "r²SCAN+rVV10 puts Cu's and Ag's filled d levels too high, so such a compound's gap is typically 0.6 to 1.1 eV too narrow, and can close."], "caution": "Some of these results are doubtful; see the notes after them.", "values": {"host_band_gap_eV": 1.34, "stable_charges": [1, 0], "transition_levels": [{"charges": "+1/0", "above_valence_band_eV": 1.33, "below_conduction_band_eV": 0.02, "kind": "shallow donor"}]}, "structure": {"cell": {"a": 12.827, "b": 5.879, "c": 5.974, "beta": 117.4}, "sites": [["Ag", "4c", 0.1346, 0, 0.8647], ["In", "4c", 0.1251, 0.4866, 0.377], ["Se", "2a", 0, 0.7459, 0], ["S", "2b", 0, 0.2502, 0.5], ["S", "4c", 0.2479, 0.2338, 0.2631]], "relaxed_in": "r²SCAN+rVV10", "starting_structure": "a calculated one from the Open Quantum Materials Database"}, "ground_state": {"method": "r²SCAN+rVV10", "program": "our DFT code", "energy_above_hull_meV_per_atom": 7, "magnetic_order": "none"}, "notes_on_the_results": {"notes": ["VASP then ran HSE06 on three of the defect's structures and on the perfect cell, with the atoms held. Those are the states that were stable in r²SCAN or might become so, and the hybrid hasn't tested any other charge. The valence-band top is the perfect cell's highest level, moved by r²SCAN's step from its k-point to the true top, and the gap of 1.3 eV is HSE06's by our DFT code.", "As the Fermi level rises through the gap, the defect's charge goes from +1 to 0. (+1/0) is shallow: no deeper state of its electron was found, and a hydrogen-like model with a calculated band mass of 0.13 free-electron masses binds it by roughly 0.018 eV. No negative state was found to be stable in the gap (though the crossing (+1/−1) lies only 0.16 eV inside the conduction band).", "Counting from the valence-band top, the study from r²SCAN+rVV10's energies, in the same gap, has (+1/0) shallow, about 0.018 eV from the conduction-band bottom by a hydrogen-like model; (0/−1) at 1.33 eV.", "At a charge of +1, it has 2 In at 2.15 Å, where Se had 2 In at 2.58 Å and 2 Ag at 2.67 Å (of which 2 Ag are now 3.51 to 3.54 Å away), and lies 0.9 Å off the site.", "In HSE06 some of the charge is in a band at a charge of 0, so that state is left out.", "These further numbers aren't settled. A state at a charge of 0 isn't counted, since some of the charge is in a band. If it is counted, then by HSE06's own states, at +1, 0 and −1, (+1/0) lies 0.55 eV inside the conduction band. The energy of so spread an electron depends on the cell. At its one k-point, the perfect crystal's lowest empty level lies 0.95 eV above the conduction-band bottom, and the electron gains up to 0.11 eV by exchange with itself."]}, "run_times": {"this_property": ["Our DFT code, r²SCAN single point, 2 runs (8 atoms): 11 s (48 k-points) and 28 s (200 k-points) on 4 vCPUs (AMD EPYC).", "Our DFT code, r²SCAN single point with band energies (8 atoms, 128 k-points, bands at 194 k-points): 14 s on 16 vCPUs (AMD EPYC).", "Our DFT code, r²SCAN single point with band energies, 2 runs (8 atoms): 16 s (128 k-points, bands at 5 k-points) and 19 s (5×5×5 k-mesh, bands at 4 k-points) on 4 vCPUs (AMD EPYC).", "Our DFT code, HSE06 single point with band energies (8 atoms, 75 k-points, bands at 1 k-point): 1.7 min on 16 vCPUs (AMD EPYC).", "Our DFT code, r²SCAN DFPT Γ-point phonons, permittivity and Born charges with their ground state (8 atoms, 200 k-points, further k-points of its own for the field's response): 1.9 min on 16 vCPUs (AMD EPYC).", "pydefect, finite-size charge corrections, 14 runs: 2 to 3 s each on 4 vCPUs (AMD EPYC), summing to 38 s.", "Its runs, timed or not, include those on the perfect crystal, and the semilocal search for the defect's structures."]}}